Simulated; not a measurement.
{"material": "amorphous SiO₂/largely crystalline HfO₂ with an oxide layer of 75% P and 25% Ge", "family": "dipole layers between amorphous silica and largely crystalline hafnia", "design": {"dopant": "P", "codopant": "Ge", "share": 25}, "added_cations_1e14_per_cm2": {"Ge": 1.81, "P": 5.44}, "method": "Learned potentials made this structure. NEP89 quenched the two films, and PET-MAD relaxed them, and then, with every mass set to 25 u, melted the middle of the stack at 5000 K, held it at 3200 K for 4.5 ps, cooled it to 1400 K in 9 ps and then to 100 K, and relaxed it. r²SCAN at 500 eV (PAW, Γ point, dipole correction) then relaxed it for up to 12 steps, towards 0.12 eV/Å. Atoms tagged 0 stayed where the potentials put them, and those tagged 2 moved as one body. The undoped stacks' and crystalline oxides' values were calculated beforehand in the DFT code, with the same PAW files. A threshold shift is the vacuum step of a blank, which is the same stack with a layer of HfO₂, less this stack's. In trials with P alone, no chain of bonds joined the silica to the hafnia in 3 of 16 cells. The shift of such a cell is that of two separate faces with the oxide between them, and not of a bonded gate stack.", "check_against_measurements": "This method missed its check: for six elements, differences between mean shifts were 0.32 V off, where 0.25 was allowed and predicting no change gives 0.44. That supports a large change's direction, and not its size. The other quantities are unchecked. No measured shift was compared for Ge. No measured shift was compared for P.", "limits": "There is no silicon channel, gate metal or fixed charge, and the layer was put at the interface by hand. The potentials have no explicit long-range electrostatics. PET-MAD's energies favour large dipoles more than r²SCAN's do, so it probably exaggerates differences between layers. The slab's free faces can set its gap. The melt's height is fixed by an assumed volume for each oxide, which the added thickness mostly repeats.", "note": "This is one small glass. Its step scatters from glass to glass by 0.6 to 1.2 V, depending on the layer, so only the mean of many is a prediction. A state's shares are as the DFT code divides it among the atoms, and another division would give other shares.", "zero_of_the_shifts": "The blank only adds HfO₂ to HfO₂, which should shift nothing, yet its vacuum step lies 0.26 ± 0.05 V from that of the stack with no layer, for an unknown cause. So the zero of these shifts is unsure by about that much, and those from the blank were mostly more negative than the measured ones. This layer's mean shift is negative from the blank and positive from the stack with no layer, so the calculation doesn't show which way it moves a threshold.", "threshold_shift_of_all_cells_V": {"mean": -0.185, "standard_error": 0.107, "cells": 119, "mean_from_the_stack_with_no_layer": 0.08}, "r2SCAN": {"vacuum_step_hafnia_less_silica_eV": -2.882, "slab_gap_eV": 2.239, "highest_filled_state_shares": {"Si": 0.01, "O": 0.92, "Hf": 0.0, "P": 0.07, "Ge": 0.0}, "lowest_empty_state_shares": {"Si": 0.0, "O": 0.44, "Hf": 0.42, "P": 0.0, "Ge": 0.13}, "threshold_shift_V": 0.86, "largest_force_left_eV_per_angstrom": 0.395, "dopants": {"Ge": {"effective_coordination_number": 4.31, "oxygen_bond_angstrom": 1.811, "share_of_its_oxygens_on_Si": 0.11, "share_of_its_oxygens_on_Hf": 0.56}, "P": {"effective_coordination_number": 3.86, "oxygen_bond_angstrom": 1.538, "share_of_its_oxygens_on_Si": 0.26, "share_of_its_oxygens_on_Hf": 0.43}}, "Si_O_Si_bridges": 43, "oxygens_on_one_Si": 10, "O_O_bonds": 0}, "structure_from_the_learned_potentials": {"cell_angstrom": [10.5, 10.5, 30.0], "elements": "Si O Si O Si O Si Si O O O Si O Si O O O Si O O O O Si O Si O O O O Si O O O O O O Si Si Si Si Si O O O O O Si O O O O O O O O O Si O O O Si Si O O O Si O Si O O Si Si O O Hf Hf O O Hf O Hf O O O O Hf Hf O Hf O Hf O O Hf O O O O O Hf O Hf O O O O Hf O O O O Hf O O Hf O O Hf Hf O O Hf O Hf Hf O Hf O O O Hf O O O Hf O O O O O O Hf Hf O P P Ge O O P O O O Ge O O P P O O O O P O O O O O O O O", "tags": "010100001111110111111101100110010010111010000111100000100001010011010010121221122121122112221112211121211111221211112211122212121221221222121222111111111111111111111111111", "positions_angstrom": [[3.743, 9.258, 7.209], [4.423, 3.703, 11.081], [0.996, 9.025, 6.367], [4.22, 1.106, 10.479], [5.669, 6.847, 7.375], [3.729, 0.395, 7.422], [1.188, 6.043, 6.048], [9.689, 3.949, 5.816], [10.238, 7.02, 12.076], [8.536, 9.074, 12.497], [8.5, 4.352, 11.984], [8.714, 1.203, 9.225], [1.229, 7.221, 9.93], [1.14, 3.821, 10.935], [6.398, 7.084, 8.8], [7.913, 6.52, 13.33], [4.933, 1.767, 12.857], [7.674, 4.907, 13.264], [0.155, 4.477, 9.828], [8.6, 10.411, 10.179], [6.099, 4.365, 13.1], [0.304, 2.966, 12.11], [3.985, 4.706, 6.169], [8.616, 1.325, 12.373], [0.981, 2.692, 17.272], [5.349, 4.508, 5.243], [6.988, 3.467, 7.077], [8.885, 2.63, 9.97], [6.429, 10.423, 11.712], [10.188, 5.199, 8.482], [9.614, 4.097, 7.444], [0.307, 0.581, 11.522], [8.946, 6.193, 8.766], [3.477, 3.138, 6.408], [1.678, 5.188, 11.675], [4.702, 2.614, 8.489], [5.492, 3.163, 12.182], [8.689, 7.478, 12.248], [3.89, 2.62, 9.973], [4.295, 1.884, 7.105], [7.845, 3.595, 10.709], [2.595, 9.152, 6.059], [4.532, 5.652, 7.419], [8.241, 4.316, 5.111], [0.747, 9.041, 7.978], [2.272, 2.967, 10.086], [1.224, 6.745, 11.506], [7.856, 7.206, 10.884], [10.201, 10.303, 16.318], [8.18, 1.117, 6.073], [0.695, 7.567, 5.701], [9.844, 1.242, 8.082], [0.072, 10.287, 5.879], [0.232, 5.026, 5.23], [1.999, 9.547, 10.604], [2.716, 5.594, 5.644], [6.854, 4.629, 5.926], [5.634, 1.477, 6.292], [7.288, 1.22, 8.484], [6.676, 2.625, 11.215], [9.772, 1.103, 6.431], [8.045, 10.401, 11.708], [5.046, 8.304, 6.872], [3.22, 8.6, 8.602], [7.147, 4.778, 9.852], [7.578, 6.322, 9.588], [6.85, 6.189, 6.435], [1.734, 8.617, 9.262], [0.929, 5.877, 7.659], [10.278, 2.436, 5.632], [4.919, 0.474, 11.802], [7.044, 1.832, 6.987], [5.359, 1.459, 21.318], [3.129, 3.151, 22.876], [3.15, 10.336, 17.192], [1.88, 6.643, 24.463], [5.984, 4.898, 24.886], [2.549, 1.127, 20.727], [6.234, 7.824, 17.073], [0.734, 4.894, 24.889], [1.881, 3.145, 24.463], [8.529, 2.708, 20.152], [8.379, 3.145, 22.877], [4.516, 0.879, 18.429], [5.931, 2.884, 19.304], [9.792, 8.393, 23.358], [7.131, 3.146, 24.463], [2.405, 9.608, 18.919], [6.772, 3.346, 21.011], [0.736, 8.394, 24.883], [4.543, 8.397, 23.358], [5.658, 10.147, 23.073], [5.62, 6.965, 19.052], [9.552, 4.334, 19.433], [8.81, 4.742, 17.699], [0.736, 1.396, 24.886], [8.378, 6.649, 22.876], [4.727, 8.946, 20.832], [9.522, 9.437, 18.853], [1.509, 9.981, 20.925], [3.177, 4.899, 24.835], [3.735, 7.962, 19.291], [0.406, 6.642, 23.073], [10.412, 0.674, 20.797], [10.347, 8.506, 21.351], [8.477, 1.532, 17.325], [6.503, 9.823, 21.076], [7.164, 7.962, 20.943], [0.408, 3.146, 23.072], [3.127, 10.145, 22.875], [5.478, 5.025, 21.246], [9.793, 4.894, 23.36], [1.12, 5.136, 19.46], [2.224, 7.819, 20.634], [9.255, 0.981, 19.216], [0.144, 8.009, 17.167], [8.428, 1.399, 24.834], [1.879, 10.144, 24.46], [6.39, 1.524, 17.763], [7.303, 0.408, 19.636], [6.197, 6.109, 16.239], [9.793, 1.396, 23.359], [5.985, 1.396, 24.888], [7.129, 6.646, 24.462], [3.993, 2.077, 19.895], [3.178, 8.396, 24.833], [0.563, 6.753, 20.902], [3.177, 1.398, 24.828], [4.4, 8.67, 17.486], [8.425, 4.897, 24.831], [4.543, 4.897, 23.359], [10.033, 5.04, 21.312], [8.428, 8.396, 24.835], [8.377, 10.147, 22.877], [7.402, 4.582, 16.365], [5.657, 3.146, 23.074], [3.128, 6.646, 22.876], [5.986, 8.399, 24.886], [6.246, 3.073, 16.638], [0.404, 10.145, 23.073], [5.329, 0.61, 15.872], [4.545, 1.396, 23.357], [7.131, 10.146, 24.464], [5.657, 6.648, 23.072], [9.503, 8.053, 18.239], [0.412, 8.977, 15.848], [6.496, 6.377, 20.497], [9.849, 6.946, 19.247], [2.093, 1.534, 17.231], [6.587, 10.231, 15.667], [0.138, 2.624, 18.69], [6.95, 9.958, 17.177], [4.057, 9.6, 12.069], [9.395, 1.24, 15.632], [3.028, 6.193, 18.329], [1.783, 4.179, 17.283], [10.213, 1.504, 12.481], [2.497, 9.286, 12.099], [10.424, 2.658, 16.073], [10.38, 8.32, 14.67], [7.754, 0.504, 14.972], [2.374, 7.702, 12.209], [2.348, 4.864, 18.572], [1.908, 9.994, 13.224], [8.178, 7.654, 17.622], [8.22, 4.273, 14.63], [10.323, 1.346, 14.025], [1.916, 9.263, 16.022], [6.319, 8.821, 15.161], [7.666, 5.094, 20.191], [3.248, 3.857, 19.278]]}, "structure_after_r2SCAN": {"cell_angstrom": [10.5, 10.5, 30.0], "elements": "Si O Si O Si O Si Si O O O Si O Si O O O Si O O O O Si O Si O O O O Si O O O O O O Si Si Si Si Si O O O O O Si O O O O O O O O O Si O O O Si Si O O O Si O Si O O Si Si O O Hf Hf O O Hf O Hf O O O O Hf Hf O Hf O Hf O O Hf O O O O O Hf O Hf O O O O Hf O O O O Hf O O Hf O O Hf Hf O O Hf O Hf Hf O Hf O O O Hf O O O Hf O O O O O O Hf Hf O P P Ge O O P O O O Ge O O P P O O O O P O O O O O O O O", "tags": "010100001111110111111101100110010010111010000111100000100001010011010010121221122121122112221112211121211111221211112211122212121221221222121222111111111111111111111111111", "positions_angstrom": [[3.743, 9.258, 7.209], [4.542, 3.714, 11.13], [0.996, 9.025, 6.367], [4.321, 1.145, 10.521], [5.669, 6.847, 7.375], [3.729, 0.395, 7.422], [1.188, 6.043, 6.048], [9.689, 3.949, 5.816], [10.287, 7.052, 12.117], [8.628, 9.092, 12.535], [8.586, 4.397, 11.95], [8.716, 1.232, 9.224], [1.221, 7.268, 9.946], [1.213, 3.876, 10.919], [6.398, 7.084, 8.8], [7.974, 6.531, 13.327], [4.995, 1.775, 12.911], [7.821, 4.908, 13.281], [0.203, 4.491, 9.818], [8.642, 10.477, 10.231], [6.265, 4.299, 13.214], [0.384, 3.014, 12.081], [3.985, 4.706, 6.169], [8.763, 1.343, 12.491], [1.996, 2.646, 17.355], [5.349, 4.508, 5.243], [6.988, 3.467, 7.077], [8.909, 2.664, 9.95], [6.534, 10.47, 11.824], [10.188, 5.199, 8.482], [9.614, 4.097, 7.444], [0.396, 0.605, 11.544], [8.946, 6.193, 8.766], [3.477, 3.138, 6.408], [1.732, 5.243, 11.664], [4.702, 2.614, 8.489], [5.594, 3.157, 12.247], [8.729, 7.496, 12.237], [3.975, 2.652, 10.004], [4.295, 1.884, 7.105], [7.886, 3.627, 10.71], [2.595, 9.152, 6.059], [4.532, 5.652, 7.419], [8.241, 4.316, 5.111], [0.747, 9.041, 7.978], [2.366, 3.023, 10.113], [1.266, 6.795, 11.517], [7.898, 7.244, 10.875], [10.905, 10.068, 16.129], [8.18, 1.117, 6.073], [0.695, 7.567, 5.701], [9.844, 1.242, 8.082], [0.072, 10.287, 5.879], [0.232, 5.026, 5.23], [2.062, 9.582, 10.595], [2.716, 5.594, 5.644], [6.854, 4.629, 5.926], [5.634, 1.477, 6.292], [7.288, 1.22, 8.484], [6.776, 2.621, 11.28], [9.772, 1.103, 6.431], [8.152, 10.45, 11.777], [5.046, 8.304, 6.872], [3.22, 8.6, 8.602], [7.141, 4.802, 9.885], [7.583, 6.339, 9.592], [6.85, 6.189, 6.435], [1.743, 8.644, 9.262], [0.929, 5.877, 7.659], [10.278, 2.436, 5.632], [5.006, 0.491, 11.842], [7.044, 1.832, 6.987], [6.389, 1.458, 21.479], [4.25, 3.182, 23.04], [4.211, 10.349, 17.214], [3.002, 6.674, 24.627], [7.105, 4.929, 25.051], [3.586, 1.146, 20.924], [7.183, 7.805, 17.243], [1.855, 4.925, 25.053], [3.002, 3.177, 24.627], [9.555, 2.782, 20.256], [9.5, 3.176, 23.041], [5.543, 0.908, 18.578], [6.928, 2.94, 19.53], [10.914, 8.424, 23.523], [8.252, 3.177, 24.627], [3.444, 9.618, 19.091], [7.835, 3.404, 21.184], [1.858, 8.425, 25.047], [5.664, 8.429, 23.522], [6.779, 10.178, 23.237], [6.633, 7.009, 19.253], [10.541, 4.416, 19.486], [9.776, 4.688, 17.731], [1.857, 1.427, 25.05], [9.499, 6.68, 23.04], [5.749, 9.013, 20.936], [10.656, 9.521, 18.981], [2.574, 9.982, 21.017], [4.298, 4.93, 24.999], [4.718, 7.953, 19.426], [1.528, 6.673, 23.237], [11.482, 0.719, 20.959], [11.406, 8.543, 21.508], [9.505, 1.432, 17.458], [7.495, 9.886, 21.222], [8.172, 8.016, 21.168], [1.53, 3.177, 23.237], [4.248, 10.176, 23.039], [6.554, 5.07, 21.432], [10.915, 4.925, 23.524], [2.076, 5.202, 19.489], [3.253, 7.77, 20.797], [10.347, 1.051, 19.397], [1.121, 8.0, 17.293], [9.549, 1.43, 24.998], [3.001, 10.175, 24.624], [7.47, 1.537, 18.078], [8.395, 0.461, 19.823], [7.112, 6.048, 16.528], [10.915, 1.427, 23.523], [7.106, 1.427, 25.052], [8.25, 6.678, 24.626], [4.985, 2.091, 20.038], [4.299, 8.427, 24.997], [1.558, 6.771, 21.024], [4.298, 1.429, 24.992], [5.322, 8.594, 17.612], [9.546, 4.928, 24.995], [5.664, 4.928, 23.524], [11.094, 5.044, 21.445], [9.55, 8.428, 24.999], [9.498, 10.178, 23.042], [8.274, 4.517, 16.454], [6.778, 3.177, 23.238], [4.249, 6.677, 23.04], [7.107, 8.43, 25.05], [7.203, 2.963, 16.84], [1.526, 10.176, 23.237], [5.853, 0.329, 15.829], [5.666, 1.427, 23.521], [8.252, 10.177, 24.628], [6.778, 6.679, 23.236], [10.514, 8.133, 18.373], [1.377, 8.863, 15.882], [7.538, 6.439, 20.672], [10.8, 7.007, 19.39], [3.14, 1.529, 17.444], [7.265, 10.216, 15.816], [1.13, 2.666, 18.769], [7.604, 10.054, 17.354], [4.158, 9.595, 12.034], [10.219, 1.157, 15.726], [4.061, 6.158, 18.433], [2.775, 4.157, 17.362], [10.353, 1.562, 12.495], [2.586, 9.319, 12.076], [11.489, 2.416, 16.14], [11.585, 7.944, 14.801], [8.364, 0.59, 15.206], [2.438, 7.741, 12.19], [3.325, 4.858, 18.651], [2.039, 10.067, 13.203], [9.135, 7.85, 17.811], [8.598, 4.31, 14.564], [10.629, 1.53, 14.034], [2.804, 9.392, 16.149], [7.231, 8.756, 15.381], [8.707, 5.159, 20.329], [4.168, 3.844, 19.417]]}, "run_times": ["melt and quench of 2 cells with the learned potential PET-MAD, 64 runs (171 atoms): 2,592 to 8,457 s each on 4 vCPUs (AMD EPYC, Intel Xeon).", "r²SCAN relaxation, 127 runs (171 atoms): 116 to 1,870 s each on 16 vCPUs (AMD EPYC, Intel Xeon).", "HSE06 single point, 4 runs (171 atoms): 499 to 594 s each on 16 vCPUs (AMD EPYC)."]}